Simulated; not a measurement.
{"formula": "Cu3(PO4)2", "space_group": "P2_1/c", "property": "refractive index and optical absorption", "method": {"name": "r²SCAN by independent particles, moved to HSE06's gap, without excitons, local fields, phonons or spin–orbit coupling", "program": "dft", "known_error": "We have no test on magnets, and in our tests on 54 other crystals with direct gaps over 1.2 eV, it missed the refractive index measured below the gap by 3% on average."}, "notes": ["The onsets share the error of HSE06's gap. In our tests on nine magnetic oxides of copper, HSE06's gap was always wider than the measured one, by 1.4 eV on average.", "The remaining notes are on the crystal's structure and ground state.", "r²SCAN can choose the wrong magnetic order, or give one to a crystal that really has none."], "caution": "Some of these results are doubtful; see the notes after them.", "structure": {"cell": {"a": 6.003, "b": 7.537, "c": 6.432, "beta": 109.51}, "sites": [["Cu", "2a", 0, 0, 0], ["Cu", "4e", 0.271, 0.234, 0.3928], ["P", "4e", 0.2598, 0.6157, 0.1555], ["O", "4e", 0.0521, 0.746, 0.5877], ["O", "4e", 0.2257, 0.0048, 0.8408], ["O", "4e", 0.2536, 0.5104, 0.9537], ["O", "4e", 0.4949, 0.7154, 0.2508]], "relaxed_in": "r²SCAN", "starting_structure": "a calculated one from the Alexandria database"}, "values": {"refractive_index_at_long_wavelengths": 1.87, "electronic_permittivity": 3.51, "refractive_index_at_589_nm": 1.92, "refractive_index_at_589_nm_by_polarisation": {"at 42° from c": 1.78, "along b": 1.97, "at 22° from a": 2.0}, "birefringence_at_long_wavelengths": 0.187, "birefringence_at_589_nm": 0.222, "abbe_number": 22, "onset_of_direct_absorption_at_1_per_μm_eV": 3.77, "onset_above_band_gap_eV": 0.18, "onset_of_direct_absorption_at_10_per_μm_eV": 4.02, "direct_absorption_at_589_nm_per_μm": 0, "efficiency_of_an_ideal_solar_cell_0.5_μm_thick_by_direct_absorption_percent": 0.4}, "ground_state": {"method": "r²SCAN", "program": "dft", "energy_above_hull_meV_per_atom": 34, "magnetic_order": "ferrimagnetic", "kind_of_order_is_decided_in_this_method": false}, "notes_on_the_results": {"notes": ["Every transition is moved up by 2.44 eV, which makes the least direct gap 3.72 eV, as in HSE06. The band gap in HSE06 is 3.60 eV, and without a phonon or the flip of a spin nothing is absorbed between the two.", "The transition across r²SCAN's least direct gap, at Γ, is weak: its Kane energy 2|p|²/m is 0.01 eV, as a mean over polarisations. No transition at that point up to 3.0 eV higher has a mean Kane energy of 1 eV.", "The polarisations' onsets lie close together: their spread, from where one reaches 1 per μm to where all do, is 0.05 eV.", "Up to 11 eV, the mean ε₂, smoothed by 0.1 eV, has peaks of 2.6 at 4.4 eV, 1.3 at 6.4 eV and 2.0 at 10.2 eV.", "The shift exceeds the gap that it corrects, so the strength of the absorption near the edge is uncertain. Where that absorption is strong, the index is uncertain too, even at long wavelengths. In a magnet one shift for all transitions is crude, and those within an ion's own shell, which colour many such crystals, are missing. Its magnetic order, with its orbitals, has less symmetry than the given structure, and so adds to any difference between polarisations. Domains, or warmth, would average that part out. Local fields, which are strong in a molecule or a molecular ion, would lower the index most along its bonds, and can halve the birefringence.", "The remaining notes are on the crystal's structure and ground state.", "The crystal lies 34 meV per atom above another structure of this formula, one from the Materials Project in space group P-1.", "The magnetic order is undecided, since the lowest states are too close to rank with confidence.", "Without a U, the gap in r²SCAN of a compound with moments on an open d shell can be several times too narrow."]}, "run_times": {"this_property": ["HSE06 single point with band energies (26 atoms, 36 k-points, bands at 9 k-points, spin-polarised): 2.5 min on 16 vCPUs (Intel Xeon).", "r²SCAN single point with independent-particle optics (26 atoms, 144 k-points, 72-point k-mesh for the optics, 182 bands, k·p interpolation between the k-points, spin-polarised): 1.8 min on 16 vCPUs (Intel Xeon).", "r²SCAN single point with independent-particle optics (26 atoms, 144 k-points, 1 k-point for the optics, 32 empty bands, spin-polarised): 2.7 min on 16 vCPUs (Intel Xeon).", "Together these used 1.9 vCPU-hours."]}}